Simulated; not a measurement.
{"step": "Si–Si + a free H atom → Si• + H–Si, or a bridge of H", "site": "a vacancy of O", "place": "4.5 Å into the amorphous SiO₂ from interface 1, monolayer MoS₂ under amorphous SiO₂", "stack": "amorphous SiO₂ on monolayer MoS₂", "series": ["the reactions of one O vacancy (at O130, a vacancy of O) in a stack of amorphous SiO₂ on monolayer MoS₂, by the reagent", "the step Si–Si + a free H atom → Si• + H–Si, or a bridge of H, at the O vacancy of amorphous SiO₂ in a stack of amorphous SiO₂ on monolayer MoS₂, by its depth at interface 1, monolayer MoS₂ under amorphous SiO₂"], "model": "The clean cell has 183 atoms and is 12.7 × 11.0 Å in the plane. It repeats 6 Å of monolayer MoS₂ and 16 Å of amorphous SiO₂, with no vacuum. The periodic stack alternates unstrained monolayer MoS₂ with amorphous SiO₂, whose outermost O atoms are 14 Å apart, across van der Waals gaps. The oxide's faces have 2.9 hydroxyl groups per nm². The oxide was melted and quenched alone, between flat walls, on the learned potential NEP89, and then annealed on the learned potential PET-MAD, while a restraint kept the film from polarising along the normal. This one was chosen from 8 that r²SCAN+rVV10 relaxed, by their energies, gaps, built-in fields and odd coordinations. r²SCAN+rVV10 aged it by keeping whichever of 84 local disturbances lowered it, and relaxed its atoms and its period. It is one model of many possible local structures.", "method": "Plane-wave PAW DFT in our DFT code, with waves that fade out about a cutoff of 510 eV and end at 561, the one k-point (¼, ¼, ¼) and 0.01 eV of Gaussian smearing. A model of springs sketched routes for this step, with its possible partners and the sides from which they meet. A learned potential followed those, and proposed 4 routes. The meta-GGA r²SCAN took a single point at each one's top, and relaxed the ends of the lowest 3, with all atoms free in a fixed lattice. It ran a climbing-image nudged elastic band of five inner images on 1 of them. The screened hybrid HSE06 then relaxed that route's ends and band again. The values in the double range-separated hybrid HISS and the long-range corrected hybrid LC-ωPBE are single points on HSE06's structures. The values in the GGA RPBE are single points on r²SCAN's structures. In this stack r²SCAN has rVV10 and HSE06 has D3(BJ), and the others have no dispersion. The periodic images of each stage's fitted dipole are removed by this study's own model of layered dielectrics. In the model that corrects for periodic images, the sheet has its bulk crystal's permittivities over one layer's spacing, and a further 0.6 Å of vacuum, with smoothed edges, parts it from the insulator on each side. That width was fitted to the far atoms' potentials in 58 charged states of such stacks with glasses, and in five with h-BN. Every functional's start, top and end were solved with a search for lower electronic states. This is one step at one site of one model, and another mechanism can be lower. The energies have no vibrations, tunnelling or temperature.", "known_errors": "Against 10 measured activation energies of H₂'s reaction with dangling bonds and of the H's loss, with zero-point terms, HSE06 was 0.35 eV off on average (16% of their size). That missed our marks, but beat predicting no change between like cases. The others' mean misses were: HISS 0.36 eV (17%), r²SCAN 0.39 eV (18%). At the Si and Ge of a channel, its barriers counted from H₂ in the gas were on average 0.33 eV too low (21%), and its energies to free an H atom 0.48 eV too high (18%). Some of the measured barriers count from H₂ dissolved in the oxide, which could move that first error by 0.1 eV (6%) either way. Those are all in Si, SiGe, SiC or SiO₂, and no other material's, passivant's or step's energy was checked. In 162 cases drawn at random, a wider search from another seed found a top over 0.1 eV lower in r²SCAN for 11, by up to 1.05 eV (65% of its barrier). In 124 cases, VASP's r²SCAN barrier on the same structures differed by 0.01 eV on average (0.9%). A site alone was relaxed once from the clean stack's structure, with no search for lower forms. ", "notes": ["In HSE06 and r²SCAN an atom over 5 Å away moves by over 0.4 Å between the ends, so the energies may include a change in the stack itself.", "In HSE06 the start lies under 0.03 eV below the top, and so is hardly a minimum.", "In r²SCAN the start reacted as it relaxed, so it was relaxed again with Si80–H184 held apart, at about a learned potential's distance. It is no minimum, and energies that count from it depend on that distance.", "In r²SCAN the program warned that the band's barrier is doubtful.", "In r²SCAN no point of the path is higher than its start, which stands for the top."], "conventions": "The reaction energy is the end's less the start's. Each is this route's own local minimum, with the reactants or the products side by side, and their lowest form can lie well under it. Atoms keep their numbers in the clean stack, but for added ones and the site's own H, which follow those, and z runs across the layers. Each near atom is given in one periodic image, so a bond may cross the cell's edge. An IAO charge is an atom's charge in our DFT code's intrinsic atomic orbitals.", "bonds_in_HSE06": {"broken": ["Si59–Si80"], "formed": ["Si59–H184"]}, "barrier_eV": {"HSE06": 0.0, "HISS": 0.01, "LC-ωPBE": 0.01, "r²SCAN": 0.0, "RPBE": 0.0}, "reverse_barrier_eV": {"HSE06": 0.77, "HISS": 0.84, "LC-ωPBE": 0.8, "r²SCAN": 0.79, "RPBE": 0.94}, "reaction_energy_eV": {"HSE06": -0.76, "HISS": -0.83, "LC-ωPBE": -0.79, "r²SCAN": -0.79, "RPBE": -0.94}, "eV over the neutral site alone and a free H atom": {"start": {"HSE06": 0.04, "HISS": 0.13, "LC-ωPBE": 0.13, "r²SCAN": -0.1, "RPBE": 0.27}, "top": {"HSE06": 0.04, "HISS": 0.14, "LC-ωPBE": 0.14, "r²SCAN": -0.1, "RPBE": 0.27}, "end": {"HSE06": -0.72, "HISS": -0.7, "LC-ωPBE": -0.66, "r²SCAN": -0.88, "RPBE": -0.67}}, "agreement_of_the_functionals": {"spread_of_the_barrier": "0.01 eV, where HSE06's barrier is 0.00 eV", "all_give_the_reaction_energy_one_sign": true}, "paths": {"HSE06": {"distance_along_it_angstrom": [0.0, 0.44, 1.38, 2.35, 3.32, 4.56, 5.31], "uncorrected_energy_eV": [0.0, 0.0, -0.39, -0.61, -0.73, -0.76, -0.76], "lengths_angstrom": {"Si59–Si80": [2.38, 2.39, 2.56, 2.98, 3.19, 3.23, 3.25], "Si59–H184": [2.66, 2.36, 1.58, 1.47, 1.46, 1.45, 1.46], "Si80–H184": [2.93, 2.57, 2.06, 2.13, 2.19, 2.24, 2.27]}}, "r²SCAN": {"distance_along_it_angstrom": [0.0, 0.84, 1.67, 2.61, 3.33, 4.3, 5.03], "uncorrected_energy_eV": [0.0, -0.11, -0.49, -0.69, -0.75, -0.78, -0.79], "lengths_angstrom": {"Si59–Si80": [2.39, 2.42, 2.68, 3.07, 3.18, 3.23, 3.25], "Si59–H184": [2.69, 2.0, 1.53, 1.47, 1.46, 1.46, 1.46], "Si80–H184": [3.02, 2.28, 2.1, 2.14, 2.19, 2.24, 2.26]}}}, "hydrogen's_vibrations_in_r²SCAN": {"moving_atoms_with_all_others_held": ["H184"], "harmonic_modes_per_cm": {"start": [111, 445, 471], "top": [111, 445, 471], "end": [729, 946, 2291]}, "zero_point_energy_to_add_eV": {"barrier": {"H": 0.0, "D": 0.0}, "reverse_barrier": {"H": -0.182, "D": -0.129}, "reaction_energy": {"H": 0.182, "D": 0.129}}}, "rates": {"about": "Estimates as (kT/h) exp(−barrier/kT), with any zero-point term above, and with no entropy or tunnelling. They are for atoms that already lie as at that end, so the supply of a reactant isn't in them. A barrier under 0.15 eV has none, nor has a path with no top between its ends, or an end that is held or that lies over a dip. The isotope ratio is from the harmonic partition functions of the modes above. An error of 0.1 eV is a factor of 18 at 125 °C, and of 6 at 400 °C.", "reverse at 125 °C": {"log10_per_second": {"HSE06": 5.5, "HISS": 4.6, "LC-ωPBE": 5.1}, "spread_in_decades": 0.9}, "reverse at 400 °C": {"log10_per_second": {"HSE06": 8.7, "HISS": 8.2, "LC-ωPBE": 8.5}, "spread_in_decades": 0.5}}, "electrons_in_HSE06": {"gap of monolayer MoS₂, eV": 2.12, "start": {"iao_charges": {"H184": 0.02, "Si59": 1.38, "Si80": 1.4}, "hirshfeld_spins": {"H184": 0.72}, "localised orbitals over the valence edge of monolayer MoS₂": [{"eV": -1.89, "spin": "down", "filling": 1.0, "largest_shares": {"Si59": 0.23, "Si80": 0.22, "O142": 0.1, "O101": 0.09}}, {"eV": -1.57, "spin": "up", "filling": 1.0, "largest_shares": {"H184": 0.41, "Si80": 0.13, "Si59": 0.12}}]}, "top": {"iao_charges": {"H184": 0.03, "Si59": 1.37, "Si80": 1.4}, "hirshfeld_spins": {"H184": 0.65}, "localised orbitals over the valence edge of monolayer MoS₂": [{"eV": -1.92, "spin": "down", "filling": 1.0, "largest_shares": {"Si59": 0.2, "Si80": 0.2, "O142": 0.11, "O101": 0.08}}, {"eV": -1.4, "spin": "up", "filling": 1.0, "largest_shares": {"H184": 0.32, "Si80": 0.18, "Si59": 0.16, "O101": 0.07}}]}, "end": {"iao_charges": {"H184": -0.18, "Si59": 1.59, "Si80": 1.38}, "hirshfeld_spins": {"Si80": 0.6}, "localised orbitals over the valence edge of monolayer MoS₂": [{"eV": 0.68, "spin": "up", "filling": 1.0, "largest_shares": {"Si80": 0.52, "H184": 0.13, "O171": 0.1, "O159": 0.08}}]}}, "ends_in_HSE06": {"start": [{"atom": "H184", "bonds_angstrom": {}}, {"atom": "Si59", "bonds_angstrom": {"O101": 1.617, "O128": 1.632, "O151": 1.639, "Si80": 2.384}, "bond_angles_degrees": [104.6, 105.6, 107.5, 108.8, 109.3, 120.6]}, {"atom": "Si80", "bonds_angstrom": {"O159": 1.621, "O142": 1.634, "O171": 1.639, "Si59": 2.384}, "bond_angles_degrees": [96.7, 101.1, 110.6, 113.9, 116.9, 118.2]}], "end": [{"atom": "H184", "bonds_angstrom": {"Si59": 1.456}}, {"atom": "Si59", "bonds_angstrom": {"H184": 1.456, "O101": 1.606, "O151": 1.609, "O128": 1.62}, "bond_angles_degrees": [104.4, 105.4, 108.4, 110.9, 112.6, 115.1]}, {"atom": "Si80", "bonds_angstrom": {"O159": 1.625, "O171": 1.628, "O142": 1.659}, "bond_angles_degrees": [104.1, 110.7, 113.8]}]}, "near_atoms_in_HSE06_angstrom": {"start": {"H184": [-0.19, -0.16, 0.31], "Si59": [0.19, 2.29, -0.64], "O151": [-0.04, 2.24, 0.98], "O136": [-2.04, -0.41, -1.38], "Si80": [2.07, 0.94, -1.19], "O134": [1.07, -2.33, -0.58], "O142": [2.53, 0.62, 0.35], "O128": [-1.26, 2.03, -1.35], "O97": [1.44, -1.03, 2.16], "O159": [1.79, -0.38, -2.08], "Si56": [-2.54, 1.09, -1.04], "O112": [-0.93, -2.69, 1.02], "Si67": [1.19, -1.87, -2.12], "Si73": [2.8, -0.47, 1.5], "O155": [-2.94, 1.29, 0.54], "O106": [-0.27, -1.78, -2.85], "Si74": [0.43, -3.36, 0.48], "O109": [-0.39, 0.02, 3.68], "Si68": [-0.47, 2.94, 2.37], "O101": [0.62, 3.79, -1.07], "O90": [3.69, -1.61, 0.79], "O171": [3.3, 1.63, -2.02], "O173": [-1.08, 4.41, 2.07], "Si50": [1.29, 5.16, -0.62], "O158": [4.89, 2.31, -0.18], "Si83": [4.74, 2.35, -1.79]}, "top, those over 0.1 Å from the start": {"H184": [0.0, 0.0, 0.0]}, "end, those over 0.1 Å from the start": {"H184": [0.3, 0.89, -0.51], "Si59": [-0.21, 2.22, -0.23], "O151": [-0.44, 2.27, 1.36], "O136": [-2.01, -0.29, -1.3], "Si80": [2.32, 0.64, -1.5], "O134": [1.03, -2.58, -0.62], "O142": [2.5, 0.54, 0.15], "O128": [-1.6, 2.31, -1.07], "O97": [1.25, -0.95, 2.06], "O159": [2.18, -0.85, -2.15], "Si56": [-2.7, 1.13, -0.92], "O112": [-0.99, -2.83, 0.97], "Si67": [1.19, -2.11, -2.15], "Si73": [2.67, -0.45, 1.41], "O155": [-3.17, 1.18, 0.65], "O106": [-0.25, -1.67, -2.76], "Si74": [0.37, -3.55, 0.48], "O109": [-0.58, 0.14, 3.63], "Si68": [-0.66, 3.08, 2.71], "O101": [0.74, 3.43, -0.71], "O171": [3.61, 1.28, -2.27], "O173": [-1.22, 4.56, 2.35], "Si50": [1.29, 4.92, -0.53], "O158": [4.8, 2.28, -0.25], "Si83": [4.8, 2.28, -1.87]}}, "other_routes_in_r²SCAN": ["Its start had the H atom bonded to the stack, and not free.", "Its start had the H atom bonded to the stack, and not free."], "run_times": ["r²SCAN relaxation in our DFT code (183 atoms): 63 s on 16 vCPUs (AMD EPYC).", "r²SCAN single point with a search for lower states in our DFT code, 2 runs (182 to 183 atoms): 199 to 263 s each on 16 vCPUs (AMD EPYC).", "sketches of the reaction's routes from a model of springs: 5 s on 2 vCPUs (AMD EPYC).", "searches for saddles and their ends with a learned potential, and not DFT (183 atoms): 48 s on one shared H100.", "r²SCAN single point in our DFT code, 4 runs (183 atoms): 71 to 95 s each on 16 vCPUs (AMD EPYC, Intel Xeon).", "r²SCAN relaxation of a reaction's end in our DFT code, 8 runs (182 to 183 atoms): 143 to 1,112 s each on 16 vCPUs (AMD EPYC, AMD EPYC 9755, Intel Xeon).", "r²SCAN elastic band in our DFT code (183 atoms): 3,681 s on 16 vCPUs (Intel Xeon).", "r²SCAN single point with a search for lower states in our DFT code, 2 runs (183 atoms): 12 s each on one H100.", "HSE06 relaxation in our DFT code (183 atoms): 453 s on 16 vCPUs (AMD EPYC).", "HSE06 single point with a search for lower states in our DFT code, 2 runs (182 to 183 atoms): 909 to 3,636 s each on 16 vCPUs (AMD EPYC, Intel Xeon Platinum 8488C).", "HSE06 relaxation of a reaction's end in our DFT code, 2 runs (183 atoms): 22 to 24 s each on one H100.", "HSE06 elastic band in our DFT code (183 atoms): 175 s on one H100.", "HSE06 single point with a search for lower states in our DFT code, 3 runs (183 atoms): 32 s each on one H100.", "HSE06 relaxation of a reaction's end in our DFT code (182 atoms): 910 s on 16 vCPUs (Intel Xeon).", "HISS single point with a search for lower states in our DFT code, 3 runs (183 atoms): 47 to 50 s each on one H100.", "HISS single point with a search for lower states in our DFT code, 2 runs (182 to 183 atoms): 1,029 to 1,391 s each on 16 vCPUs (AMD EPYC).", "RPBE single point with a search for lower states in our DFT code, 2 runs (183 atoms): 11 s each on one H100.", "RPBE single point with a search for lower states in our DFT code, 2 runs (182 to 183 atoms): 78 to 80 s each on 16 vCPUs (AMD EPYC 9R45, Intel Xeon).", "LC-ωPBE single point with a search for lower states in our DFT code, 5 runs (182 to 183 atoms): 80 to 85 s each on one H100.", "r²SCAN displacements of hydrogen in our DFT code, 2 runs (183 atoms): 379 to 410 s each on 16 vCPUs (AMD EPYC 9755)."]}